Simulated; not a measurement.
{"formula": "Ag2CdGeS4", "space_group": "Pmn2_1", "property": "vacancy", "of": {"defect": "Ag vacancy", "charge": 0}, "method": {"name": "r²SCAN supercell, relaxed in a fixed cell", "program": "dft", "known_error": "In 25 pure metals the vacancy's energy was 0.3 eV from the measured one on average and up to 1.1 eV off, and five vacancies other than O's in compounds with a gap were 0.2 to 1.1 eV too low; no alloy or metallic compound was checked, and of magnetic compounds only two oxides, whose O vacancies were 0.3 and 0.9 eV too high."}, "notes": ["It is in a supercell of 64 atoms that repeats every 12.5 Å.", "In the compound the chemical potential of Ag is at most its element's, and wherever it is lower, the vacancy costs less by as much.", "This functional tends to spread holes that may really be localised, with a distortion and a deep level, and no starting structure was made to localise one.", "Only the neutral defect was calculated, though in a crystal with a gap a charged one may cost less.", "The remaining notes are on the crystal's structure and ground state.", "r²SCAN puts Cu's and Ag's filled d levels too high, so such a compound's gap is typically 0.6 to 1.1 eV too narrow, and can close."], "caution": "Some of these results are doubtful; see the notes after them.", "values": {"formation_energy_with_its_atom_put_in_its_element_eV": 0.89, "the_same_with_no_atom_moved_eV": 1.14, "element_as": "fcc Ag (space group Fm-3m)", "change_of_net_moment_muB": null}, "structure": {"cell": {"a": 7.79, "b": 7.096, "c": 6.656}, "sites": [["Ag", "4b", 0.242, 0.1725, 0], ["Cd", "2a", 0, 0.3583, 0.4812], ["Ge", "2a", 0, 0.6734, 0.9847], ["S", "2a", 0, 0.3809, 0.8657], ["S", "2a", 0, 0.68, 0.319], ["S", "4b", 0.2317, 0.8308, 0.8778]], "relaxed_in": "r²SCAN", "starting_structure": "a calculated one from the Materials Project"}, "ground_state": {"method": "r²SCAN", "program": "dft", "energy_above_hull_meV_per_atom": 0, "magnetic_order": "none"}, "notes_on_the_results": {"notes": ["Relaxing moves the nearest atoms: 4 S by 0.16 Å inwards on average.", "It has no moment in this cell, where both spins share an odd number of electrons equally, though a lone vacancy would have at least one unpaired. The crystal's gap in r²SCAN is 1.08 eV, and the vacancy leaves 1.0 holes in the valence band or near it. Electrons or holes crowd the band of so small a cell, and an estimate of that, 0.15 eV, has been taken off the energy. Even so, the vacancy's energy can lie 0.5 eV from a lone one's.", "A learned potential (PET-OMat) gave DFT its first guess, and found no other low minimum by pushing the atoms around this vacancy."]}, "run_times": {"this_property": ["The learned potential PET-OMat, relaxations of a supercell with a vacancy (63 atoms, 1 defect position): 34 s on 16 vCPUs (Intel Xeon).", "r²SCAN relaxation in a fixed cell, 2 runs (4 k-points): 28 s (63 atoms, 4 steps) and 29 s (64 atoms, 5 steps) on 16 vCPUs (AMD EPYC).", "r²SCAN single point, 4 runs (63 atoms): from 16 s (4 k-points) to 53 s (16 k-points) on 16 vCPUs (AMD EPYC), summing to 2.4 min.", "r²SCAN single point, 2 runs (16 atoms): 12 s (16 k-points) and 25 s (64 k-points) on 4 vCPUs (AMD EPYC).", "Together these used 65 vCPU-minutes.", "Its runs, timed or not, include those on the perfect crystal, but not any shared ones behind its element's energy."]}}